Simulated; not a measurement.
{"reaction": "[NbO(OH)₃(H₂O)₂] + C₅H₈O₂ ⇌ [NbO(C₅H₇O₂)(OH)₂(H₂O)] + 2 H₂O", "what": "Exchange of hydroxide, oxide or water for C₅H₈O₂, to give Nb(V) with 1 × acetylacetonate, at a net charge of 0", "ligand": {"name": "acetylacetonate", "as_a_neutral_molecule": "C₅H₈O₂", "SMILES_without_its_movable_protons,_and_with_its_donors_numbered": "CC(=[O:1])[CH-:3]C(C)=[O:2]"}, "about": "An equilibrium in water at 25 °C and infinite dilution, of the sort that decides what wet etches, cleans and polishes dissolve and keep in solution. A complex here has one central atom, and is given in its lowest form found, with whatever number of bound waters that has. Ions and ligands are crossed to fill series, so many of these species would really precipitate, polymerise or react further, or form too slowly to be seen, and none of that is considered.", "series": ["Exchange of hydroxide, oxide or water for C₅H₈O₂, to give M(V) with 1 × acetylacetonate, at a net charge of 0", "Exchange of hydroxide, oxide or water for L, with a charge of 0, to give Nb(V) with 1 × L, at a net charge of 0", "Exchange of hydroxide, oxide or water for C₅H₈O₂, to give Nb(V) with n × acetylacetonate, at a net charge of 0", "Exchange of hydroxide, oxide or water for C₅H₈O₂, to give Nb(V) with 1 × acetylacetonate, at a net charge of q"], "method": {"solvent": "There are two models of the water, both inside a continuum. The fuller one gives each solute 12 explicit outer waters, beyond any that are bound to its centre. The other has no outer waters. The continuum has no hydrogen bonds, and hydrates small or highly charged ions too weakly, so without outer waters a reaction that neutralises charge is often too favourable by many powers of ten.", "structures": "The learned potential OrbMol-v2, with a cheap continuum and corrections from DFT, searched the number of bound waters, the donors, the protons' places, the shape and the conformation. The lowest forms were then relaxed in B3LYP-D4 by PySCF, in C-PCM water with SMD's radii, with def2-SVP on H to F, def2-TZVP on heavier atoms (less the main groups' f functions), and diffuse functions on N, chalcogens and halogens. They were ranked by their free energy in ωB97M-V, the main method, less 8 kJ/mol for each bound water, which is our estimate of its gain from outer waters. The lowest was given outer waters, as were any close second and any likely form with one or two more bound waters, which may last only among outer ones. The lowest of those was then taken, by that method and the potential's vibrations, or by DFT's own where those were in doubt. It's used in every method. The model with no outer waters uses the form from which that cluster was begun, which needn't be its own lowest. Except under its clusters, a species is described below as it is with no outer waters.", "outer_waters": "The learned potential searched about 250 arrangements of the outer waters on that form, and B3LYP-D4 relaxed the whole of the likeliest cluster in which the solute keeps its protons and ligands. Its vibrations are from one-sided differences of DFT's forces, less the potential's estimate of their anharmonic error. A solute X has the chemical potential of X(H₂O)₁₂, less that of (H₂O)₁₂ at a twelfth of the liquid's concentration. One minimum so stands for the liquid's many arrangements. Bound waters may come off as it relaxes, which leaves more than 12 outer ones, and those further ones are subtracted at water's own chemical potential. The solute's conformation isn't searched again among the waters, so it may keep an inner hydrogen bond that they would really open. A free ligand, or an ion with only water's ligands, usually has the mean of two or three independent searches. Any CCSD(T) value with outer waters is ωB97M-V's, plus what CCSD(T) changes in the reaction without them, in which each proton is for this counted as H₃O⁺ less H₂O. There is none if a species has another form among the waters.", "free_energies": "All methods share the terms for nuclear motion: a rigid rotor with B3LYP-D4's unscaled harmonic vibrations, from differences of its forces, with Grimme's free-rotor entropy for modes under about 100 cm⁻¹. Small imaginary wavenumbers, which waters' nearly free turns often give, count as real. The terms include the spin's multiplicity and the symmetry number, which for a complex and its clusters is that of its donors on the nearest ideal polyhedron, halved if it's chiral and its ligand isn't. A linear complex has the whole molecule's, if that is larger. Other forms, conformers and orbital degeneracy aren't counted. Solutes are at 1 mol/L, and water is the pure liquid.", "stand_ins": "So it searched again, with a closed-shell element standing in for the centre, for the outer waters of [NbO(OH)₃(H₂O)₂], and for the outer waters of [NbO(C₅H₇O₂)(OH)₂(H₂O)]. DFT relaxed both results with the real element, and the second was taken if it was clearly lower or a new form.", "open_forms": "Where one of the free ligand's lowest forms was closed by a hydrogen bond from an acidic OH, its open conformers were searched too, and the lowest was also given outer waters, unless it lay far higher.", "energies": "Final energies are single points by PySCF, in the def2-TZVPD basis with density fitting, in SMD's continuum of water at 25 °C, with SMD18's radii for Br and I and at least 2 Å for each metal. Elements past Kr have def2's scalar-relativistic core potentials, and there is no other relativity, no spin–orbit coupling and no counterpoise correction. The second continuum is C-PCM, with 1.2 times the van der Waals radii (1.32 Å for H, and at least 2.4 Å for metals) and no surface tensions. The values in a vacuum are on the same structures. There most ions with two or more negative charges don't bind their last electrons, which only the basis holds in. CCSD(T) is a composite estimate of its basis limit in a vacuum, with ωB97M-V's solvation energy added: Hartree–Fock in quadruple zeta, MP2's correlation extrapolated from triple and quadruple zeta (both by PySCF), and Psi4's DLPNO-CCSD(T) less its local MP2 in triple zeta, with its normal cut-offs, but for a tight one on pairs and looser ones on triples. The bases are jun-cc-pV(n+d)Z for H, B to F and Al to Cl, cc-pwCVnZ for the d block, and aug-cc-pwCVnZ less its highest diffuse shell for the heavier p block, with core potentials from Cu on. The d block's outer cores and the heavier p block's d shells are correlated, and other cores are frozen. On 14 small reactions of ours, the local approximation was 0.014 eV (0.6% of their mean size) from canonical CCSD(T) on average, and at most 0.04 eV (3%), and bound every complex a little too weakly. The local approximation can err more for a metal's oxo ions than for other species. On seven such reactions it was within 0.04 eV of canonical CCSD(T) for four, and off by 1.0, 2.2 and 2.3 powers of ten for the rest, the last being for HMnO₄'s pKa with no outer waters, which it puts at −2.0 against the canonical −4.3 (about 50% off).", "water": "With outer waters, a water molecule's chemical potential is the step from (H₂O)₁₂ to (H₂O)₁₃, by the means of about 16 searches of each. Without them, it's that of one molecule in the continuum, at 55.34 mol/L.", "properties": "Charges, spins and Wiberg's bond orders are of ωB97M-V's orbitals in SMD, in intrinsic atomic orbitals that are built on the free atoms' Hartree–Fock orbitals. The frontier levels are that calculation's too, where the lowest empty one is often a diffuse state, and the dipole is about the centre of mass.", "tests": "Of 464 species that were searched again with twice the starts, 13 came out over 14 kJ/mol lower with outer waters, which is 2.5 powers of ten in a constant, and 13 as much higher. The largest fall was 25 kJ/mol. Of 925 searches of outer waters on ions that had several, 1 ended over 25 kJ/mol above their middle one, or the lower of two. Such a stray is left out, but wouldn't be noticed in a complex with a ligand, which nearly always has only one. In 189 reactions with no outer waters, ωB97M-V/def2-QZVPPD was 2.9 kJ/mol from the main method on average (4.2% of their free energies' mean size). In 189 reactions with no outer waters, ωB97M-V by Psi4 was 0.9 kJ/mol from the main method on average (1.3% of their free energies' mean size).", "runs": "The runs below include those on rival forms, whose warnings needn't apply to the forms that are used."}, "results": [{"model": "with 12 outer waters", "equation": "[NbO(OH)₃(H₂O)₂] + C₅H₈O₂ ⇌ [NbO(C₅H₇O₂)(OH)₂(H₂O)] + 2 H₂O", "known_error": "We found too few measured constants of this sort to check it. As a rough guide, this is the check of our binding constants. Against 553 binding constants that were measured, or follow from measured constants, ωB97M-V's values with 12 outer waters were 2.5 powers of ten off on average (50% of their mean size), with a mean error of +1.8.", "scatter": "Independent searches of one solute's outer waters scatter by about 6 kJ/mol, which here is a standard deviation of about 1.4 in the value.", "log₁₀ K of exchange": {"ωB97M-V": 6.4, "PBE0-D3(BJ)": 8.8, "r²SCAN-D4": 9.0, "CCSD(T)": 6.0}, "agreement": "The 4 methods agree in sign, and span 3.0, or 47% of ωB97M-V's value. They share the structures and the model of the water, whose errors aren't in that spread."}, {"model": "with no outer waters", "equation": "[NbO(OH)₃(H₂O)₂] + C₅H₈O₂ ⇌ [NbO(C₅H₇O₂)(OH)₂(H₂O)] + 2 H₂O", "known_error": "We found too few measured constants of this sort to check it. As a rough guide, this is the check of our binding constants. Against 553 binding constants that were measured, or follow from measured constants, ωB97M-V's values with no outer waters were 9.3 powers of ten off on average (185% of their mean size), with a mean error of +9.3.", "log₁₀ K of exchange": {"ωB97M-V": 6.3, "PBE0-D3(BJ)": 8.4, "r²SCAN-D4": 8.7, "LC-ωPBE-D3(BJ)": 5.8, "CCSD(T)": 5.9}, "agreement": "The 5 methods agree in sign, and span 2.9, or 46% of ωB97M-V's value. They share the structures and the model of the water, whose errors aren't in that spread.", "in_another_continuum": {"ωB97M-V in C-PCM": 6.9}}], "free_energy's_parts_kJ_per_mol": {"ωB97M-V energy in a vacuum": -76.6, "ωB97M-V SMD solvation": 44.4, "B3LYP-D4 nuclear motion, with spin and symmetry": -3.9, "total with no outer waters": -36.1, "ωB97M-V change to the model with outer waters": -0.5, "total with 12 outer waters": -36.5}, "species": [{"species": "[NbO(OH)₃(H₂O)₂]", "spin": "singlet", "coordination_number": 6, "shape": "distorted octahedral", "opposite_each_other": ["H₂O and O", "H₂O and OH"], "bonds_to_the_centre": [{"donor": "O", "B3LYP-D4_lengths_Å": [1.738], "ωB97M-V_bond_orders": [1.81]}, {"donor": "OH", "B3LYP-D4_lengths_Å": [1.953, 1.971, 1.981], "ωB97M-V_bond_orders": [0.82, 0.78, 0.74]}, {"donor": "H₂O", "B3LYP-D4_lengths_Å": [2.306, 2.452], "ωB97M-V_bond_orders": [0.26, 0.17]}], "ωB97M-V_charges_e": {"Nb": 1.81, "OH, on average": -0.46, "O": -0.71, "H₂O, on average": 0.14}, "most_positive_proton": {"on": "O", "ωB97M-V_charge_e": 0.436, "B3LYP-D4_bond_length_Å": 0.971}, "ωB97M-V_levels_eV": {"highest filled": -10.739, "lowest empty": 0.61}, "ωB97M-V_dipole_D": 14.26, "ωB97M-V_SMD_solvation_energy_kJ_per_mol": -180.0, "CCSD_T1_diagnostic": 0.0206, "B3LYP-D4_zero_point_energy_kJ_per_mol": 235.9, "symmetry_number": 1, "searched": {"relaxations by the learned potential": 264, "constitutions ranked by DFT": 18, "forms that DFT began to relax": 6}, "other_forms": [{"form": "[NbO(OH)₃(H₂O)]", "spin": "singlet", "shape": "trigonal bipyramidal", "donors": {"O": 1, "OH": 3, "H₂O": 1}, "free_energy_above_it_with_no_outer_waters_kJ_per_mol": {"ωB97M-V": -0.7, "PBE0-D3(BJ)": -6.0, "r²SCAN-D4": 1.4, "LC-ωPBE-D3(BJ)": -3.2}}, {"form": "[NbO(OH)₃]", "spin": "singlet", "shape": "tetrahedral", "donors": {"OH": 3, "O": 1}, "free_energy_above_it_with_no_outer_waters_kJ_per_mol": {"ωB97M-V": -1.9, "PBE0-D3(BJ)": -12.2, "r²SCAN-D4": 1.2, "LC-ωPBE-D3(BJ)": -9.0}}], "forms_compared_with_outer_waters": {"about": "Each is from its own search, and as DFT left it. Their free energies are by ωB97M-V and the learned potential's vibrations, and are unsure by about 10 kJ/mol. ", "forms": [{"form": "[NbO(OH)₃(H₂O)₂]", "spin": "singlet", "shape": "octahedral", "donors": {"OH": 3, "O": 1, "H₂O": 2}, "free_energy_kJ_per_mol": 0}, {"form": "[NbO(OH)₃(H₂O)]", "spin": "singlet", "shape": "trigonal bipyramidal", "donors": {"OH": 3, "O": 1, "H₂O": 1}, "free_energy_kJ_per_mol": 29}]}, "its_clusters_with_outer_waters": [{"hydrogen_bonds_given_to_the_outer_waters": 7, "hydrogen_bonds_taken_from_them": 5, "ωB97M-V_charge_on_them_e": 0.13, "B3LYP-D4_bonds_to_the_centre_Å": {"O": [1.759], "OH": [1.932, 1.984, 1.989], "H₂O": [2.206, 2.498]}, "ωB97M-V_chemical_potential_less_that_with_no_outer_waters_kJ_per_mol": -8.4}, {"hydrogen_bonds_given_to_the_outer_waters": 7, "hydrogen_bonds_taken_from_them": 6, "ωB97M-V_charge_on_them_e": 0.07, "B3LYP-D4_bonds_to_the_centre_Å": {"O": [1.76], "OH": [1.939, 1.961, 2.013], "H₂O": [2.227, 2.421]}, "ωB97M-V_chemical_potential_less_that_with_no_outer_waters_kJ_per_mol": 0.2}]}, {"species": "C₅H₈O₂", "spin": "singlet", "the_ligands'_movable_protons_are_on": {"C": 1}, "ωB97M-V_most_negative_donor's_charge_e": -0.54, "ωB97M-V_levels_eV": {"highest filled": -9.901, "lowest empty": 1.082}, "ωB97M-V_dipole_D": 7.4, "ωB97M-V_SMD_solvation_energy_kJ_per_mol": -44.2, "CCSD_T1_diagnostic": 0.0145, "B3LYP-D4_zero_point_energy_kJ_per_mol": 316.0, "symmetry_number": 1, "searched": {"relaxations by the learned potential": 352, "constitutions ranked by DFT": 4, "forms that DFT began to relax": 10}, "other_forms": [{"form": "C₅H₈O₂", "spin": "singlet", "the_ligands'_movable_protons_are_on": {"carbonyl O": 1}, "conformation": "closed by a hydrogen bond from an acidic OH to another of its oxygens", "free_energy_above_it_with_no_outer_waters_kJ_per_mol": {"ωB97M-V": 3.9, "PBE0-D3(BJ)": -8.3, "r²SCAN-D4": -13.5, "LC-ωPBE-D3(BJ)": 9.0}}], "forms_compared_with_outer_waters": {"about": "Each is from its own search, and as DFT left it. Their free energies are by ωB97M-V and the learned potential's vibrations, and are unsure by about 10 kJ/mol. ", "forms": [{"form": "C₅H₈O₂", "spin": "singlet", "the_ligands'_movable_protons_are_on": {"C": 1}, "free_energy_kJ_per_mol": 0}, {"form": "C₅H₈O₂", "spin": "singlet", "the_ligands'_movable_protons_are_on": {"carbonyl O": 1}, "conformation": "closed by a hydrogen bond from an acidic OH to another of its oxygens", "free_energy_kJ_per_mol": 12}]}, "its_clusters_with_outer_waters": [{"hydrogen_bonds_given_to_the_outer_waters": 0, "hydrogen_bonds_taken_from_them": 3, "ωB97M-V_charge_on_them_e": -0.15, "ωB97M-V_chemical_potential_less_that_with_no_outer_waters_kJ_per_mol": 18.3}, {"hydrogen_bonds_given_to_the_outer_waters": 0, "hydrogen_bonds_taken_from_them": 4, "ωB97M-V_charge_on_them_e": -0.21, "ωB97M-V_chemical_potential_less_that_with_no_outer_waters_kJ_per_mol": 12.7}, {"hydrogen_bonds_given_to_the_outer_waters": 0, "hydrogen_bonds_taken_from_them": 4, "ωB97M-V_charge_on_them_e": -0.19, "ωB97M-V_chemical_potential_less_that_with_no_outer_waters_kJ_per_mol": 14.8}]}, {"species": "[NbO(C₅H₇O₂)(OH)₂(H₂O)]", "spin": "singlet", "coordination_number": 6, "shape": "distorted octahedral", "opposite_each_other": ["H₂O and O", "OH and carbonyl O of C₅H₇O₂", "OH and carbonyl O of C₅H₇O₂"], "bonds_to_the_centre": [{"donor": "carbonyl O of C₅H₇O₂", "B3LYP-D4_lengths_Å": [2.109, 2.114], "ωB97M-V_bond_orders": [0.45, 0.45]}, {"donor": "O", "B3LYP-D4_lengths_Å": [1.735], "ωB97M-V_bond_orders": [1.84]}, {"donor": "OH", "B3LYP-D4_lengths_Å": [1.95, 1.953], "ωB97M-V_bond_orders": [0.83, 0.81]}, {"donor": "H₂O", "B3LYP-D4_lengths_Å": [2.462], "ωB97M-V_bond_orders": [0.16]}], "ωB97M-V_charges_e": {"Nb": 1.81, "C₅H₇O₂": -0.37, "OH, on average": -0.43, "H₂O": 0.11, "O": -0.69}, "most_positive_proton": {"on": "O", "ωB97M-V_charge_e": 0.429, "B3LYP-D4_bond_length_Å": 0.971}, "ωB97M-V_levels_eV": {"highest filled": -9.22, "lowest empty": 0.202}, "ωB97M-V_dipole_D": 12.55, "ωB97M-V_SMD_solvation_energy_kJ_per_mol": -118.3, "CCSD_T1_diagnostic": 0.0204, "B3LYP-D4_zero_point_energy_kJ_per_mol": 431.0, "symmetry_number": 1, "searched": {"relaxations by the learned potential": 660, "constitutions ranked by DFT": 61, "forms that DFT began to relax": 9}, "other_forms": [{"form": "[NbO(C₅H₇O₂)(OH)₂]", "spin": "singlet", "shape": "square pyramidal", "donors": {"carbonyl O of C₅H₇O₂": 2, "O": 1, "OH": 2}, "free_energy_above_it_with_no_outer_waters_kJ_per_mol": {"ωB97M-V": 12.1, "PBE0-D3(BJ)": 5.1, "r²SCAN-D4": 11.0, "LC-ωPBE-D3(BJ)": 8.1}}], "B3LYP-D4_harmonic_wavenumbers_cm⁻¹": "26 59 71 89 105 106 139 139 162 172 195 200 209 218 233 242 252 272 300 341 380 430 440 522 542 553 571 584 623 657 674 677 820 924 968 969 1026 1027 1037 1050 1205 1311 1347 1357 1366 1419 1420 1435 1436 1565 1580 1588 3035 3036 3110 3111 3162 3163 3233 3753 3790 3798 3828", "B3LYP-D4_atoms_Å": "Nb 0.000 0.000 0.000; C 1.099 -4.154 -1.200; C 0.160 -3.068 -0.774; O 0.679 -1.898 -0.638; C -1.198 -3.333 -0.549; C -2.124 -2.335 -0.211; C -3.578 -2.655 -0.051; O -1.796 -1.105 -0.031; H 0.593 -5.121 -1.308; H 1.569 -3.872 -2.156; H 1.909 -4.242 -0.456; H -1.558 -4.351 -0.684; H -4.161 -2.050 -0.765; H -3.788 -3.719 -0.214; H -3.904 -2.362 0.961; O -0.869 1.219 1.255; O 1.870 0.419 0.363; O 0.203 -1.233 2.121; O -0.197 0.792 -1.531; H -1.341 1.995 0.915; H 2.314 0.016 1.125; H 0.094 -2.196 2.056; H -0.430 -0.952 2.802", "its_clusters_with_outer_waters": [{"hydrogen_bonds_given_to_the_outer_waters": 3, "hydrogen_bonds_taken_from_them": 4, "ωB97M-V_charge_on_them_e": 0.01, "B3LYP-D4_bonds_to_the_centre_Å": {"carbonyl O of C₅H₇O₂": [2.103, 2.12], "O": [1.74], "OH": [1.951, 1.965], "H₂O": [2.35]}, "ωB97M-V_chemical_potential_less_that_with_no_outer_waters_kJ_per_mol": -7.4}], "the_first_cluster's_B3LYP-D4_atoms_Å": "Nb 0.000 0.000 0.000; C 1.538 -4.181 -0.349; C 0.519 -3.090 -0.461; O 0.888 -1.925 -0.040; C -0.754 -3.353 -0.979; C -1.761 -2.382 -1.090; C -3.114 -2.731 -1.628; O -1.590 -1.158 -0.744; H 1.220 -5.093 -0.868; H 2.502 -3.831 -0.750; H 1.696 -4.412 0.718; H -0.976 -4.368 -1.305; H -3.331 -2.094 -2.502; H -3.187 -3.787 -1.913; H -3.874 -2.499 -0.864; O -1.296 1.401 0.468; O 1.545 0.563 1.051; O -0.805 -0.936 2.000; O 0.533 0.594 -1.547; H -1.920 1.258 1.197; H 1.709 0.295 1.990; H -0.366 -1.728 2.401; H -1.020 -0.332 2.751; O 2.487 3.131 1.201; H 2.178 2.203 1.065; H 3.308 3.197 0.660; O -0.249 3.145 3.965; H -0.654 3.847 4.497; H -0.290 3.460 3.019; O 5.233 -1.868 0.649; H 4.445 -2.079 1.208; H 5.932 -1.632 1.278; O 4.771 2.886 -0.366; H 4.567 1.916 -0.419; H 5.586 2.946 0.155; O -1.369 0.689 4.122; H -2.303 0.771 4.363; H -1.011 1.616 4.079; O 2.873 -2.231 2.014; H 2.278 -2.027 1.262; H 2.847 -1.422 2.570; O 2.532 2.718 3.948; H 2.652 2.947 2.996; H 1.580 2.909 4.101; O 2.355 0.002 3.593; H 1.707 -0.332 4.255; H 2.490 0.961 3.801; O -0.214 3.823 1.349; H -0.593 3.003 0.956; H 0.751 3.745 1.186; O 3.909 0.312 -0.489; H 3.095 0.344 0.062; H 4.446 -0.418 -0.104; O 0.429 -2.997 3.313; H 1.331 -2.913 2.939; H 0.453 -2.449 4.129; O 0.405 -1.020 5.281; H 0.463 -0.987 6.248; H -0.317 -0.398 5.020"}], "run_times": ["a search by a learned potential (OrbMol-v2, with a cheap continuum), with single points by B3LYP-D4 in C-PCM water in PySCF, 3 runs (3 to 17 atoms): 18 to 187 s each on 8 vCPUs (AMD EPYC).", "relaxation of the likeliest forms by B3LYP-D4 in C-PCM water, in PySCF, 2 runs (14 to 23 atoms): 191 to 750 s each on 8 vCPUs (AMD EPYC).", "a search by a learned potential (OrbMol-v2, with a cheap continuum), with single points and forces by B3LYP-D4 in C-PCM water in PySCF, 2 runs (15 to 17 atoms): 160 to 188 s each on 8 vCPUs (AMD EPYC, Intel Xeon).", "relaxation of the likeliest forms by B3LYP-D4 in C-PCM water, in PySCF, 3 runs (3 to 15 atoms): 17 to 230 s each on 4 vCPUs (AMD EPYC).", "vibrations by B3LYP-D4 in C-PCM water, in PySCF, 5 runs (3 to 15 atoms): 5 to 261 s each on 4 vCPUs (AMD EPYC).", "def2-TZVPD single points in PySCF, in four functionals in SMD water, and in ωB97M-V also in C-PCM and a vacuum, 15 runs (3 to 23 atoms): 11 to 1,124 s each on 4 vCPUs (AMD EPYC, Intel Xeon).", "vibrations by B3LYP-D4 in C-PCM water, in PySCF, 3 runs (14 to 23 atoms): 190 to 526 s each on 16 vCPUs (AMD EPYC, Intel Xeon).", "a search for forms with more bound waters by a learned potential (OrbMol-v2, with a cheap continuum), with single points by B3LYP-D4 in C-PCM water in PySCF, 2 runs (17 to 26 atoms): 50 s each on 8 vCPUs (AMD EPYC, Intel Xeon).", "a search of outer waters by a learned potential (OrbMol-v2, with a cheap continuum), 11 runs (44 to 59 atoms): 322 to 1,304 s each on 32 vCPUs (AMD EPYC, Intel Xeon).", "relaxation with outer waters by B3LYP-D4 in C-PCM water, in PySCF, 16 runs (44 to 59 atoms): 398 to 1,544 s each on 16 vCPUs (AMD EPYC, Intel Xeon).", "a search of outer waters by a learned potential (OrbMol-v2, with a cheap continuum), with a closed-shell stand-in for the centre, 5 runs (44 to 59 atoms): 892 to 1,660 s each on 32 vCPUs (AMD EPYC, Intel Xeon).", "def2-TZVPD single points in PySCF, in three functionals in SMD water, 10 runs (44 to 51 atoms): 698 to 1,253 s each on 16 vCPUs (AMD EPYC, Intel Xeon).", "vibrations with outer waters by B3LYP-D4 in C-PCM water, in PySCF, 13 runs (50 to 59 atoms): 1,155 to 2,960 s each on 32 vCPUs (AMD EPYC, Intel Xeon).", "a search by a learned potential (OrbMol-v2, with a cheap continuum), with single points by B3LYP-D4 in C-PCM water in PySCF (26 atoms): 380 s on 16 vCPUs (AMD EPYC).", "a search by a learned potential (OrbMol-v2, with a cheap continuum), with single points and forces by B3LYP-D4 in C-PCM water in PySCF, 2 runs (26 to 29 atoms): 453 to 846 s each on 16 vCPUs (AMD EPYC, Intel Xeon).", "def2-TZVPD single points in PySCF, in three functionals in SMD water (59 atoms): 1,125 s on 32 vCPUs (AMD EPYC)."]}